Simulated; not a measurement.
{"formula": "RbMnBr2Cl", "space_group": "R-3m", "property": "electric field gradients and quadrupole couplings", "method": {"name": "r²SCAN+U+rVV10 (U = 1.7 eV on Mn)", "program": "dft", "known_error": "In our tests on 74 crystals, none a known magnet or with a U, 83 quadrupole couplings lay typically 10% from the measured ones, but small ones can be far off, and in four salts with nearly degenerate d orbitals Fe's Mössbauer splittings were mostly 1.6 to 3 times too large."}, "notes": ["The gradients are for atoms at rest. Vzz is the tensor's principal value of largest size. A coupling is the size of eQVzz/h, for the isotope's tabulated quadrupole moment Q (Stone, IAEA, INDC(NDS)-0833, 2021). A site's number counts its element's sites in the structure's order.", "The gradients are those of the magnetic state, whose order, uneven filling of the orbitals or slight distortion can give a site a gradient or an asymmetry that the structure's symmetry forbids. Where it makes a site's atoms differ, the largest is given. An NQR line leaves out the hyperfine field of that order, which would split it.", "The remaining notes are on the crystal's structure and ground state.", "In our tests on five chlorides and bromides, the gap in r²SCAN with a U was up to 1.5 eV too narrow.", "r²SCAN+U+rVV10 can choose the wrong magnetic order, or give one to a crystal that really has none."], "values": {"sites": {"Rb1": {"Vzz_1e21_V_per_m2": -0.32, "asymmetry": 0.0, "isotope": "87Rb", "quadrupole_coupling_size_MHz": 1.02, "highest_NQR_line_MHz": 0.51}, "Rb2": {"Vzz_1e21_V_per_m2": 1.6, "asymmetry": 0.0, "isotope": "87Rb", "quadrupole_coupling_size_MHz": 5.16, "highest_NQR_line_MHz": 2.58}, "Mn1": {"Vzz_1e21_V_per_m2": -0.49, "asymmetry": 0.0, "isotope": "55Mn", "quadrupole_coupling_size_MHz": 3.89, "highest_NQR_line_MHz": 1.17}, "Mn2": {"Vzz_1e21_V_per_m2": 0.146, "asymmetry": 0.0, "isotope": "55Mn", "quadrupole_coupling_size_MHz": 1.17, "highest_NQR_line_MHz": 0.35}, "Br": {"Vzz_1e21_V_per_m2": -11.4, "asymmetry": 0.3, "isotope": "79Br", "quadrupole_coupling_size_MHz": 85.4, "highest_NQR_line_MHz": 43.4}, "Cl": {"Vzz_1e21_V_per_m2": 9.81, "asymmetry": 0.03, "Vzz_axis": "towards a neighbouring Mn", "isotope": "35Cl", "quadrupole_coupling_size_MHz": 19.4, "highest_NQR_line_MHz": 9.69}}}, "structure": {"cell": {"a": 7.337, "c": 27.876}, "sites": [["Rb", "3a", 0, 0, 0], ["Rb", "6c", 0, 0, 0.2254], ["Mn", "3b", 0, 0, 0.5], ["Mn", "6c", 0, 0, 0.3826], ["Br", "18h", 0.1672, 0.8328, 0.558], ["Cl", "9e", 0.5, 0, 0]], "relaxed_in": "r²SCAN+U+rVV10 (U = 1.7 eV on Mn)", "starting_structure": "a calculated one, made by putting other elements into a structure from the Materials Project or the Crystallography Open Database and relaxing it with the learned potential PET-OMat"}, "ground_state": {"method": "r²SCAN+U+rVV10", "program": "dft", "energy_above_hull_meV_per_atom": 7, "magnetic_order": "antiferromagnetic"}, "notes_on_the_results": {"notes": ["Among the atoms of Cl, Vzz lies along 3 different directions.", "By Löwdin's projections, Cl's p orbital along the axis of Vzz holds 1.81 electrons, and the two across it 1.95 each on average. These counts move charge from anions to cations, so they compare only between sites with like neighbours, and to about 0.03 electron. In our tests an imbalance of under 0.2 electron followed the gradient poorly."]}, "run_times": {"this_property": ["r²SCAN+U+rVV10 single point with electric field gradients (30 atoms, 50 k-points, spin-polarised): 42 s on 16 vCPUs (Intel Xeon).", "r²SCAN+U+rVV10 single point (30 atoms, 50 k-points, spin-polarised): 49 s on 16 vCPUs (Intel Xeon).", "Together these used 24 vCPU-minutes."]}}